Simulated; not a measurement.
{"material": "amorphous La₀.₉Ti₀.₁O₁.₅₅ on GaP", "family": "amorphous insulators on silicon, germanium and other cubic channels", "design": {"channel": "GaP", "host": "La", "guest": "Ti", "share": 0.1, "nitrogen": 0}, "what": "one cell of amorphous La₀.₉Ti₀.₁O₁.₅₅", "formula": "La32Ti4O56", "method": "Quenched from the melt with the learned potential PET-MAD, which also gave the vibrations, and relaxed with its cell in r²SCAN (our DFT code). The gap with vibrations is from one snapshot, so its difference from the gap at rest is noisy. A gap is at Γ. It passes over one filled level for every 20 anions, and up to as many empty ones that are spread over fewer than ten atoms. The optical permittivity is from r²SCAN in VASP.", "check_against_measurements": {"summary": "This method failed its check, against internal photoemission from one group on 12 channels and photoemission from seven groups on silicon. Between channels, a change in the insulator's conduction edge over the channel's valence edge was 0.68 eV off (root mean square), where 0.5 was allowed and predicting no change gives 0.70. A change of insulator was 0.69 eV off for electrons, against 0.64, and 0.87 for holes, against 0.92. Without silica, both were about twice as far off as predicting no change. Against internal photoemission, the conduction edges of insulators other than silica lay 0.5 eV too low on silicon, on average, and 0.5 eV too high on germanium. Barriers for holes were 0.7 eV too high on average, and Al₂O₃'s and HfO₂'s on silicon 0.9 to 2.3 eV too high. Nine of the alloy channels weren't compared, SiGe among them. The channel's gap, which the barrier for electrons subtracts, is unchecked, as are the density, the permittivity and the bonds.", "properties": {}}, "caveats": ["By our own rule, a cell is partly crystallised if its cations' strongest Bragg peak is over half a perfect crystal's. Glassy ones have 0.15 to 0.4 of it, and some lie between.", "The hybrid's gaps of these glasses can miss those of real films by about 2 eV either way. Silica's is 9.9 eV against a measured 8.9 (Afanas'ev and Stesmans, 2000)."], "quench_ps": 13.8, "partly_crystallised": true, "density_g_cm3": 6.123, "optical_permittivity_zz": 4.343, "gap_ev": {"r2scan": 3.768, "hse06": 4.782, "dielectric_dependent_pbe0": 5.353, "dielectric_dependent_pbe0_with_vibrations": 4.717}, "cations": {"La": {"anions_around": 6.75, "median_bond_angstrom": 2.485}, "Ti": {"anions_around": 5.25, "median_bond_angstrom": 1.921}}, "largest_force_left_ev_angstrom": 0.061, "structure_from_learned_potential": {"lattice_angstrom": [[11.393, 0.0, 0.0], [0.0, 11.393, 0.0], [0.0, 0.0, 11.393]], "sites_fractional": [["O", 0.8306, 0.6635, 0.5716], ["La", 0.1018, 0.3427, 0.47], ["O", 0.0122, 0.5283, 0.4032], ["O", 0.698, 0.966, 0.2365], ["La", 0.3419, 0.8184, 0.3483], ["Ti", 0.8249, 0.1814, 0.9103], ["O", 0.6849, 0.1579, 0.9994], ["O", 0.9089, 0.83, 0.8504], ["La", 0.0885, 0.9452, 0.132], ["Ti", 0.3234, 0.8129, 0.0117], ["La", 0.5902, 0.6622, 0.5538], ["La", 0.6047, 0.9864, 0.4417], ["O", 0.6384, 0.5416, 0.7324], ["O", 0.4308, 0.1545, 0.0789], ["La", 0.8286, 0.497, 0.0571], ["La", 0.295, 0.1328, 0.9358], ["O", 0.2089, 0.3312, 0.951], ["La", 0.2974, 0.8332, 0.7165], ["O", 0.8009, 0.9275, 0.467], ["O", 0.6052, 0.1319, 0.5994], ["O", 0.7787, 0.0443, 0.7915], ["O", 0.3656, 0.311, 0.397], ["La", 0.0746, 0.9785, 0.4451], ["O", 0.9095, 0.5421, 0.8734], ["O", 0.4412, 0.4461, 0.2046], ["La", 0.3353, 0.1693, 0.6024], ["La", 0.5609, 0.3411, 0.7946], ["O", 0.6782, 0.8658, 0.9631], ["O", 0.1967, 0.4142, 0.2556], ["Ti", 0.8369, 0.8909, 0.9763], ["O", 0.2759, 0.6812, 0.8824], ["La", 0.5727, 0.6094, 0.2224], ["La", 0.3029, 0.5201, 0.0356], ["O", 0.7374, 0.3619, 0.202], ["La", 0.0738, 0.3022, 0.1251], ["O", 0.2008, 0.3139, 0.6657], ["O", 0.4359, 0.8721, 0.8902], ["La", 0.54, 0.6615, 0.8813], ["O", 0.2283, 0.81, 0.5147], ["O", 0.4273, 0.476, 0.8792], ["O", 0.0932, 0.7995, 0.7156], ["O", 0.0275, 0.7775, 0.358], ["La", 0.0496, 0.9995, 0.8005], ["La", 0.3247, 0.1318, 0.2803], ["O", 0.4052, 0.0171, 0.4374], ["O", 0.1057, 0.5485, 0.7191], ["O", 0.0658, 0.5185, 0.063], ["O", 0.3118, 0.6211, 0.2829], ["O", 0.5661, 0.1737, 0.2807], ["La", 0.8298, 0.1748, 0.6222], ["O", 0.3802, 0.9047, 0.1344], ["La", 0.3132, 0.498, 0.6884], ["La", 0.5656, 0.3054, 0.1155], ["O", 0.9336, 0.3552, 0.5959], ["O", 0.9661, 0.2995, 0.2982], ["O", 0.9655, 0.0159, 0.6185], ["O", 0.203, 0.9241, 0.9442], ["O", 0.9, 0.2927, 0.0061], ["O", 0.1889, 0.7457, 0.0936], ["La", 0.566, 0.3031, 0.4513], ["La", 0.5837, 0.0085, 0.7812], ["O", 0.9702, 0.1844, 0.8052], ["O", 0.79, 0.6109, 0.2357], ["La", 0.8318, 0.5033, 0.7], ["La", 0.0807, 0.668, 0.5419], ["La", 0.8098, 0.1581, 0.2528], ["La", 0.0651, 0.6843, 0.8909], ["O", 0.5521, 0.7712, 0.3738], ["La", 0.8285, 0.8547, 0.6498], ["O", 0.4272, 0.6723, 0.6713], ["O", 0.1788, 0.1322, 0.1161], ["O", 0.7646, 0.2417, 0.434], ["La", 0.5637, 0.9887, 0.0943], ["O", 0.6155, 0.5043, 0.4151], ["O", 0.2526, 0.5082, 0.4832], ["La", 0.8342, 0.8197, 0.2956], ["O", 0.4521, 0.1669, 0.807], ["O", 0.62, 0.862, 0.6384], ["O", 0.7639, 0.2945, 0.7967], ["O", 0.9101, 0.0364, 0.9944], ["O", 0.2083, 0.9594, 0.2928], ["La", 0.0968, 0.6215, 0.2372], ["O", 0.9537, 0.0113, 0.2757], ["O", 0.2432, 0.0382, 0.7254], ["La", 0.8276, 0.449, 0.3738], ["O", 0.1807, 0.1547, 0.4501], ["O", 0.912, 0.8063, 0.0896], ["Ti", 0.322, 0.4616, 0.3366], ["O", 0.4366, 0.6831, 0.0589], ["O", 0.4583, 0.3569, 0.6279], ["La", 0.061, 0.3614, 0.8116], ["O", 0.6349, 0.5294, 0.0265]]}, "structure_after_r2scan": {"lattice_angstrom": [[11.884, 0.157, -0.131], [0.157, 11.298, -0.773], [-0.131, -0.773, 11.23]], "sites_fractional": [["O", 0.7963, 0.6355, 0.5529], ["La", 0.0958, 0.3438, 0.466], ["O", 0.0198, 0.5305, 0.4054], ["O", 0.6437, 0.8646, 0.25], ["La", 0.3256, 0.789, 0.3059], ["Ti", 0.8156, 0.2115, 0.9107], ["O", 0.6573, 0.2013, 0.9439], ["O", 0.9052, 0.834, 0.8293], ["La", 0.0851, 0.9429, 0.1302], ["Ti", 0.314, 0.8135, 0.0114], ["La", 0.5789, 0.6452, 0.5605], ["La", 0.5865, 0.9433, 0.455], ["O", 0.6324, 0.5285, 0.7365], ["O", 0.4279, 0.1446, 0.0857], ["La", 0.8245, 0.5102, 0.037], ["La", 0.2979, 0.1357, 0.9338], ["O", 0.2183, 0.333, 0.9569], ["La", 0.2963, 0.8435, 0.7277], ["O", 0.7793, 0.952, 0.4701], ["O", 0.634, 0.1477, 0.6228], ["O", 0.8072, 0.0692, 0.7968], ["O", 0.4228, 0.312, 0.3232], ["La", 0.1007, 0.9732, 0.4717], ["O", 0.9269, 0.5488, 0.8531], ["O", 0.4268, 0.4821, 0.191], ["La", 0.333, 0.1626, 0.6112], ["La", 0.5705, 0.326, 0.7915], ["O", 0.6859, 0.9041, 0.9627], ["O", 0.2082, 0.3481, 0.2631], ["Ti", 0.8407, 0.8862, 0.9723], ["O", 0.2834, 0.67, 0.8863], ["La", 0.5827, 0.6299, 0.209], ["La", 0.2986, 0.5269, 0.0414], ["O", 0.6907, 0.4462, 0.1852], ["La", 0.0611, 0.2964, 0.1036], ["O", 0.2101, 0.3181, 0.6683], ["O", 0.428, 0.8704, 0.9102], ["La", 0.5293, 0.6632, 0.8862], ["O", 0.2496, 0.8254, 0.5056], ["O", 0.4436, 0.4686, 0.8918], ["O", 0.0996, 0.8003, 0.7041], ["O", 0.9926, 0.7903, 0.4274], ["La", 0.0326, 0.0113, 0.814], ["La", 0.3055, 0.1323, 0.2724], ["O", 0.4394, 0.0787, 0.4272], ["O", 0.1258, 0.5521, 0.7035], ["O", 0.0412, 0.4997, 0.0677], ["O", 0.2444, 0.5982, 0.2875], ["O", 0.6313, 0.1489, 0.2314], ["La", 0.828, 0.1603, 0.6], ["O", 0.3601, 0.9213, 0.1458], ["La", 0.3248, 0.4917, 0.6978], ["La", 0.5509, 0.303, 0.1371], ["O", 0.9522, 0.3367, 0.6173], ["O", 0.9623, 0.3036, 0.2938], ["O", 0.9681, 0.0148, 0.6236], ["O", 0.1938, 0.9009, 0.9348], ["O", 0.8541, 0.2881, 0.0633], ["O", 0.1897, 0.7444, 0.1022], ["La", 0.5727, 0.2742, 0.4524], ["La", 0.6144, 0.0192, 0.7964], ["O", 0.9894, 0.2112, 0.8823], ["O", 0.8477, 0.6224, 0.237], ["La", 0.8201, 0.4952, 0.6909], ["La", 0.1315, 0.6582, 0.5285], ["La", 0.8321, 0.1627, 0.2402], ["La", 0.0714, 0.6938, 0.8676], ["O", 0.5081, 0.7456, 0.3967], ["La", 0.8506, 0.8328, 0.6096], ["O", 0.4195, 0.6736, 0.6805], ["O", 0.168, 0.1207, 0.1004], ["O", 0.7703, 0.26, 0.4321], ["La", 0.5486, 0.9727, 0.112], ["O", 0.6249, 0.4755, 0.4353], ["O", 0.2764, 0.4805, 0.4806], ["La", 0.8385, 0.8385, 0.2878], ["O", 0.4483, 0.1418, 0.7955], ["O", 0.6382, 0.8558, 0.6378], ["O", 0.7848, 0.3277, 0.8146], ["O", 0.9078, 0.0261, 0.0221], ["O", 0.1964, 0.9447, 0.2974], ["La", 0.0527, 0.6321, 0.2343], ["O", 0.9524, 0.0048, 0.2886], ["O", 0.22, 0.0433, 0.7306], ["La", 0.8159, 0.4713, 0.3671], ["O", 0.192, 0.1612, 0.4482], ["O", 0.9187, 0.7958, 0.0736], ["Ti", 0.3199, 0.4436, 0.3217], ["O", 0.4294, 0.6991, 0.0813], ["O", 0.4525, 0.3336, 0.6251], ["La", 0.0687, 0.3678, 0.8001], ["O", 0.6665, 0.6264, 0.0233]]}, "run_times": ["r²SCAN and HSE06 on the channel's crystal in our DFT code (8 atoms): 15 s on 16 vCPUs (AMD EPYC).", "melt, quench and vibrations of the glass with PET-MAD, 6 runs (92 atoms): 1,781 to 1,910 s each on 4 vCPUs (AMD EPYC).", "r²SCAN relaxation of the glass in our DFT code, 6 runs (92 atoms): 167 to 620 s each on 16 vCPUs (AMD EPYC).", "levels of the glass in our DFT code, once with HSE06 and twice with dielectric-dependent PBE0, 6 runs (92 atoms): 241 to 458 s each on 16 vCPUs (AMD EPYC, Intel Xeon).", "melt and quench of the insulator on the channel with PET-MAD, 10 runs (207 atoms): 588 to 1,758 s each on 16 vCPUs (AMD EPYC, Intel Xeon).", "r²SCAN relaxation of the stack in our DFT code, 10 runs (207 atoms): 202 to 767 s each on 16 vCPUs (AMD EPYC, Intel Xeon)."]}